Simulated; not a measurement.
{"formula": "Pd(NO3)2", "space_group": "P2_1/c", "property": "point defect", "of": {"defect": "interstitial H"}, "method": {"name": "r²SCAN+rVV10 supercell at one k-point, searched from several starting structures in PBEsol, corrected for its size, and set against HSE06's band edges", "program": "VASP 6.6.1, with our DFT code for the band edges and the permittivity, and pydefect 0.10.1 for the correction", "known_error": "This sort of defect wasn't checked systematically, but donors' levels deeper than 0.1 eV were 0.4 eV from measured ones on average, and anion vacancies' 0.6 eV; formation energies were 0.5 eV off for Schottky and Frenkel pairs, nearly all in halides, and a like calculation of neutral oxygen vacancies was 0.8 eV off."}, "notes": ["Charges from +1 to −1 were calculated, in a supercell of 72 atoms whose images lie 10.1 Å apart. There, at one mean-value k-point, away from Γ, VASP relaxed twelve defect structures with PBEsol, and then, with r²SCAN+rVV10, the best at each charge that the defect held. A relaxation stops, often at its first step in the second functional, once it is predicted to gain under 4 meV more in the first or 8 meV in the second, and that gain is counted. One that runs out of steps may have up to 50 meV left. The size correction (after Kumagai and Oba) uses a static permittivity of 3.7 to 6.5 by axis.", "Only its likeliest places were calculated, so a lower one may have been missed. Only the nearest neighbours are listed, so longer bonds may be left out.", "The remaining notes are on the crystal's structure and ground state.", "In our tests on compounds of Rh, Ir, Pd, Pt or Au with oxygen or a halogen, the gap in r²SCAN+rVV10 was typically 30 to 50% narrower than HSE06's, which may itself be too wide."], "caution": "Some of these results are doubtful; see the notes after them.", "structure": {"cell": {"a": 4.61, "b": 5.93, "c": 8.138, "beta": 108.53}, "sites": [["Pd", "2a", 0, 0, 0], ["N", "4e", 0.2939, 0.1848, 0.328], ["O", "4e", 0.031, 0.1935, 0.2099], ["O", "4e", 0.3315, 0.1919, 0.9614], ["O", "4e", 0.5015, 0.0684, 0.3171]], "relaxed_in": "r²SCAN+rVV10", "starting_structure": "a calculated one from the Materials Project"}, "values": {"stable_charges": null, "transition_levels": null, "formation_energy_with_fermi_level_at_valence_band_top_eV": null, "formation_energy_with_fermi_level_in_mid_gap_eV": null}, "ground_state": {"method": "r²SCAN+rVV10", "program": "our DFT code", "energy_above_hull_meV_per_atom": 0, "magnetic_order": "none"}, "notes_on_the_results": {"notes": ["The band edges are HSE06's, by our DFT code, 3.5 eV apart. Aligned by the mean electrostatic potential, HSE06's valence-band top lies 0.97 eV below r²SCAN+rVV10's, and its conduction-band bottom 0.77 eV above r²SCAN+rVV10's, whose gap is 1.79 eV with the supercell's settings. Unless it is said below, a deep level stays put while those edges move, so its depth changes by that edge's shift.", "The defect's levels aren't settled, since at a charge of 0 and −1 a run didn't finish or didn't settle.", "The study goes on without counting those runs of the defect, so none of the numbers below is settled. As the Fermi level rises through the gap, the defect's charge goes from +1 to −1. (+1/−1) lies 2.19 eV above the valence-band top and 1.35 eV below the conduction-band bottom. It takes more than one electron at once (negative U), and there the charge 0 lies 0.42 eV higher. A missing state could only deepen the donor level.", "At a charge of +1, it has 1 O at 1.01 Å. At a charge of −1, it has 1 O at 0.98 Å, and one O atom has moved 1.1 Å away from it.", "Formation energy, not settled: 2.41 eV with the Fermi level in mid-gap (0.64 eV at the valence-band top and 1.48 eV at the conduction-band bottom), with a chemical potential, counted from the element at 0 K, of −1.70 eV for H, in equilibrium with solid PdO₂ (structure by analogy) and solid (H₃O)NO₃ from the Materials Project. By these energies the crystal can't form from N₂ and O₂ at 1000 K and 1 bar (−1.03 eV for N and −1.10 eV for O), so the growth that needs the least of those gases is taken, whether or not it is the best. Steam and other gaseous compounds are counted only as solids at 0 K, so in a crystal that hydrogen reduces easily the true energy is higher. From H₂ gas at 1000 K and 1 bar, whatever else that would form, H⁺ costs −0.35 eV with the Fermi level at the valence-band top.", "At a charge of −1 the defect can capture a hole from the valence-band top, which frees 1.77 eV. Its luminescence isn't settled, since with the atoms held the charge of 0 came out below its relaxed state, so these numbers are only for information. The relaxation is −0.27 eV within the cell, and −0.17 eV with the correction for its size, which would put the emission's peak at 1.94 eV. This capture is at the level (0/−1), 1.77 eV above the valence-band top and 1.77 eV below the conduction-band bottom. That isn't among the levels above, since the state at a charge of 0 misses being stable by 0.42 eV where it comes nearest. In that state, with one unpaired electron and 76% of the atoms' spin on one Pd and one O, it has 1 N at 1.04 Å.", "At a charge of 0 and −1 at least one starting structure didn't settle, or rearranged the whole cell, and is left out. In r²SCAN+rVV10 the lowest state at a charge of −1 came from the proton's own structure, and lies 0.07 eV below the best from the other starting structures. From +1 to that state the H stays bonded to O, and the highest filled orbital then has its largest share, 30%, on one Pd."]}, "run_times": {"this_property": ["Our DFT code, r²SCAN single point (18 atoms, 54 k-points): 7 s on 4 vCPUs (AMD EPYC).", "Our DFT code, r²SCAN single point (18 atoms, 200 k-points): 8 s on 16 vCPUs (AMD EPYC).", "Our DFT code, r²SCAN single point with band energies (18 atoms, 54 k-points, bands at 101 k-points): 7 s on 16 vCPUs (AMD EPYC).", "Our DFT code, r²SCAN single point with band energies, 2 runs (18 atoms): 6 s (54 k-points, bands at 11 k-points) and 11 s (96 k-points, bands at 4 k-points) on 4 vCPUs (AMD EPYC).", "Our DFT code, HSE06 single point with band energies (18 atoms, 54 k-points, bands at 1 k-point): 55 s on 16 vCPUs (AMD EPYC).", "Our DFT code, r²SCAN DFPT Γ-point phonons, permittivity and Born charges with their ground state (18 atoms, 72 k-points, further k-points of its own for the field's response): 49 s on 16 vCPUs (AMD EPYC).", "pydefect, finite-size charge corrections, 15 runs: 2 to 3 s each on 4 vCPUs (AMD EPYC), summing to 36 s.", "Its runs, timed or not, include those on the perfect crystal, and any on an element, but not those behind its hull of competing phases."]}}